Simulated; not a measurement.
{"material": "amorphous Co₅₅B₃₀W₁₅", "nominal_atomic_percent": {"B": 30.0, "Co": 55.0, "W": 15.0}, "how_its_cells_were_made": "The learned potential PET-OMat-S 1.0 cooled 4 melts of about 100 atoms (starting temperature 3600 to 4100 K) at 100 to 110 K/ps, with its pressure corrected to DFT's, to 45% of their starting temperature, and then to 300 K in a few ps. VASP, in r²SCAN at one k-point, with collinear spin from a ferromagnetic start, then relaxed each glass's atoms and volume at 0 K. So fast a quench leaves more disorder than a real glass has, and the composition may really crystallise or unmix.", "cell": "Number 3 of 3. One cell's values scatter about the glass's.", "atoms_in_the_cell": {"B": 30, "Co": 56, "W": 15}, "structure": {"method": "A learned potential's quench, relaxed in r²SCAN by VASP.", "cubic_cell_side_angstrom": 9.999, "positions_angstrom": {"B": [[5.02, 1.67, 1.61], [4.3, 4.51, 7.24], [8.62, 5.79, 7.42], [2.96, 6.1, 4.06], [1.21, 1.48, 6.08], [4.56, 2.72, 4.59], [5.95, 8.75, 3.82], [2.27, 4.97, 0.86], [9.45, 2.98, 1.85], [2.34, 9.26, 9.44], [8.28, 7.0, 2.25], [0.42, 6.41, 6.96], [1.96, 3.78, 9.55], [4.54, 7.69, 1.0], [9.25, 3.7, 7.9], [2.42, 1.41, 7.4], [5.53, 2.24, 8.54], [8.18, 3.77, 0.8], [4.4, 1.24, 7.39], [6.66, 4.67, 3.89], [6.78, 5.58, 7.85], [3.24, 7.39, 7.36], [9.84, 7.43, 3.92], [1.73, 9.95, 3.27], [8.15, 4.06, 4.87], [6.4, 0.71, 0.84], [3.47, 9.36, 3.58], [1.23, 3.5, 5.41], [1.97, 5.43, 2.56], [0.21, 7.07, 0.1]], "Co": [[6.93, 1.37, 7.12], [6.19, 2.85, 0.62], [7.65, 2.74, 8.9], [9.06, 7.3, 5.81], [5.23, 2.89, 6.61], [2.68, 4.04, 3.96], [1.14, 3.05, 7.51], [5.24, 3.43, 2.84], [5.79, 6.43, 9.79], [7.69, 0.02, 9.13], [1.53, 7.84, 6.06], [9.9, 3.33, 9.78], [5.06, 6.46, 7.28], [2.43, 0.02, 5.22], [0.62, 5.36, 8.68], [6.04, 8.82, 0.04], [1.67, 7.57, 8.55], [6.07, 6.61, 3.92], [8.12, 5.15, 9.3], [6.36, 7.67, 2.0], [7.17, 5.87, 5.84], [3.07, 9.5, 7.5], [7.98, 9.47, 1.68], [7.19, 7.48, 8.01], [0.7, 9.77, 7.21], [8.47, 5.75, 3.79], [7.46, 0.29, 4.9], [8.31, 1.6, 0.88], [2.99, 2.5, 5.82], [3.77, 3.16, 0.68], [9.7, 4.66, 6.13], [0.0, 8.19, 2.02], [6.96, 5.34, 1.64], [9.93, 3.78, 3.77], [6.68, 2.69, 4.83], [6.58, 1.27, 2.88], [7.46, 3.87, 6.93], [8.37, 9.43, 6.91], [8.85, 1.45, 3.36], [0.93, 5.85, 4.35], [4.03, 7.52, 2.88], [2.66, 9.31, 1.49], [7.99, 8.24, 3.76], [8.15, 7.41, 0.32], [5.59, 4.28, 8.79], [1.85, 7.95, 3.6], [9.4, 7.58, 8.23], [0.56, 0.78, 1.9], [9.41, 1.4, 8.33], [7.73, 3.42, 2.75], [5.03, 9.65, 2.19], [1.19, 1.85, 4.11], [3.91, 8.04, 9.22], [6.55, 8.15, 5.72], [3.49, 2.93, 8.3], [2.13, 7.0, 1.0]], "W": [[4.02, 7.83, 5.33], [9.09, 2.1, 5.84], [2.4, 5.39, 6.44], [3.4, 1.55, 3.04], [5.54, 9.24, 7.62], [0.05, 9.4, 9.85], [3.39, 5.57, 9.06], [4.34, 0.68, 9.68], [9.98, 9.59, 4.67], [1.74, 1.44, 9.61], [4.99, 0.49, 5.18], [9.8, 5.41, 1.6], [4.3, 5.41, 1.85], [1.6, 3.14, 1.84], [4.73, 4.91, 5.07]]}}, "density": {"method": "The volume that VASP's r²SCAN gave after the learned potential's quench.", "known_error": "Against 31 measured amorphous metals it was 3% high on average, and its root-mean-square error in a change was 9%.", "g_per_cm3": 10.6}}